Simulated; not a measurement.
{"formula": "Ga2Sn3", "space_group": "I4/mmm", "property": "relaxed structure and formation energy", "method": {"name": "r²SCAN", "program": "dft", "known_error": "On alloys and other crystals with few anions or none in our tests, it missed measured formation enthalpies by 0.05 eV per atom and volumes by 1.5% on average. Its competing phases and elements may have used any of our builds. Put on one zero, their energies agreed within 0.13 meV per atom in nine of ten, but about one magnetic run in fifty ended in another state."}, "notes": ["DFT took every step of the relaxation. No distortion of lower symmetry was looked for, except any that an order of spins or orbitals brings, so the crystal may be unstable against one.", "The values with spin–orbit coupling rest on a further run, with no atom moved. All the others leave it out.", "The hull is built from a list of measured and predicted phases of these elements, in the same method. Most of those were relaxed by a learned potential and then loosely by DFT, which in a few left the potential's cell as it was.", "The states at the Fermi level are averaged over about 0.1 eV.", "A label such as Sn1 counts that element's sites, in the structure's order.", "The formation energy is relative to α-Ga and grey Sn.", "Our list of phases has no other structure of this formula, so none was compared.", "r²SCAN puts grey tin, the reference for Sn, about 0.1 eV per atom too far below white tin, the metal (against the real difference in Mehl et al., arXiv:2010.07168). So a metal's formation energy can be about 0.1 eV too high for each Sn atom, as our fit to measured intermetallics also finds, with a wide scatter. That changes its energy above the hull only where elemental Sn is a competing phase."], "caution": "Some of these results are doubtful; see the notes after them.", "structure": {"cell": {"a": 3.744, "c": 16.887}, "sites": [["Ga", "4e", 0, 0, 0.4069], ["Sn", "2a", 0, 0, 0], ["Sn", "4e", 0, 0, 0.1873]], "relaxed_in": "r²SCAN", "before_relaxation": {"source": "a calculated one from the Alexandria database", "space_group": "I4/mmm", "cell": {"a": 3.786, "c": 16.901}, "sites": [["Ga", "4e", 0, 0, 0.4045], ["Sn", "2a", 0, 0, 0], ["Sn", "4e", 0, 0, 0.193]]}}, "values": {"formation_energy_eV_per_atom": 0.23, "energy_above_hull_meV_per_atom": 230, "cohesive_energy_eV_per_atom": 2.86, "band_gap_eV": 0.0, "states_at_fermi_level_per_eV_per_atom": 0.45, "unenhanced_sommerfeld_coefficient_mJ_per_K2_per_mol_of_atoms": 1.07, "density_g_per_cm3": 6.95, "volume_Å3_per_atom": 23.67, "magnetic_order": "none", "formation_energy_with_spin_orbit_eV_per_atom": 0.234, "band_gap_with_spin_orbit_eV": 0.0, "states_at_fermi_level_with_spin_orbit_per_eV_per_atom": 0.46, "dimensions_of_bonding": 3, "is_polar": false, "nearest_neighbours_Å": {"Ga–Sn": 3.08}, "neighbours": {"Ga": "8 Sn (4 at 3.08 and 4 at 3.09 Å) and 1 Ga at 3.14 Å", "Sn1": "8 Ga at 3.08 Å and 2 Sn at 3.16 Å", "Sn2": "4 Ga at 3.09 Å and 5 Sn (1 at 3.16 and 4 at 3.39 Å)"}, "lowest_mixture_of_other_formulas": [{"formula": "Sn", "share_of_atoms": 0.6}, {"formula": "Ga", "share_of_atoms": 0.4}], "energy_above_that_mixture_meV_per_atom": 230, "lower_form_from_a_second_start": {"space_group": "I4/mmm", "cell": {"a": 3.432, "c": 19.95}, "sites": [["Ga", "4e", 0, 0, 0.403], ["Sn", "2a", 0, 0, 0], ["Sn", "4e", 0, 0, 0.1913]]}}, "notes_on_the_results": {"notes": ["In a separate calculation of its elastic constants at 0 K, a strain lowered the structure's energy, so it came out mechanically unstable. These values are for it undistorted.", "Started from a learned potential's guess instead, DFT relaxes the crystal into another form, with space group I4/mmm and 23.49 Å³ per atom, which is 15 meV per atom lower, and which the energy above the hull doesn't count.", "Neighbours in that form: Ga has 8 Sn (4 at 3.07 and 4 at 3.10 Å). Sn1 has 8 Ga at 3.10 Å and 4 Sn at 3.43 Å. Sn2 has 4 Ga at 3.07 Å and 8 Sn (4 at 3.37 and 4 at 3.43 Å). The shortest Ga–Ga distance is 3.43 Å.", "The other values and the later notes are of the crystal, and not of that form.", "No moments survive from a start with parallel spins."]}, "run_times": {"relaxation_and_ground_state": ["The learned potential PET-MAD, first guess at the structure, which DFT may not use (5 atoms): 14 s on 4 vCPUs (AMD EPYC).", "r²SCAN single point, 6 runs (5 atoms): from 6 s (256 k-points, light settings) to 11 s (72 k-points, spin-polarised) on 4 vCPUs (Intel Xeon), summing to 53 s.", "r²SCAN relaxation, 4 runs (5 atoms): from 12 s (147 k-points, 4 steps) to 23 s (324 k-points, 6 steps) on 4 vCPUs (Intel Xeon), summing to 75 s.", "r²SCAN relaxation, 2 runs (5 atoms, 800 k-points, 6 steps): 6 to 13 s each on 16 vCPUs.", "r²SCAN single point with band energies (5 atoms, 512 k-points, bands at 184 k-points): 17 s on 4 vCPUs (Intel Xeon).", "r²SCAN single point with density of states (5 atoms, 144 k-points, 1,152-point k-mesh for the density of states): 10 s on 4 vCPUs (Intel Xeon).", "r²SCAN+SOC single point with density of states (5 atoms, 144 k-points, 1,152-point k-mesh for the density of states): 15 s on 16 vCPUs (Intel Xeon).", "Together these used 20 vCPU-minutes."]}}